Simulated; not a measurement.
{"formula": "Na3SnSi3O9F", "space_group": "C2/m", "property": "band gap under pressure", "method": {"name": "r²SCAN, from cells of slightly less and more volume with the shape and atoms relaxed, at 0 K", "program": "dft", "known_error": "In our tests of r²SCAN on nine mostly stiff crystals without moments, the gap's dE/d ln V was on average 1.0 eV from the measured one and its dE/dP 7 meV per GPa, though a soft crystal's error per GPa can be many times that."}, "notes": ["The slopes leave out spin–orbit coupling, which can change them.", "The remaining notes are on the crystal's structure and ground state.", "The gap in r²SCAN is typically 20 to 30% too narrow, by our tests."], "caution": "Some of these results are doubtful; see the notes after them.", "values": {"gap_slope_with_pressure_meV_per_GPa": null, "gap_slope_with_log_volume_eV": null, "least_direct_gap_slope_with_log_volume_eV": -5.42, "hydrostatic_bulk_modulus_GPa": 71.7}, "structure": {"cell": {"a": 10.561, "b": 13.98, "c": 6.527, "beta": 111.78}, "sites": [["Na", "4i", 0.0112, 0, 0.7626], ["Na", "8j", 0.2423, 0.1356, 0.5796], ["Sn", "4g", 0, 0.2238, 0], ["Si", "4h", 0, 0.2856, 0.5], ["Si", "8j", 0.2023, 0.3895, 0.8986], ["O", "4i", 0.3421, 0, 0.0915], ["O", "8j", 0.051, 0.2227, 0.3387], ["O", "8j", 0.1287, 0.3539, 0.6405], ["O", "8j", 0.1347, 0.114, 0.0364], ["O", "8j", 0.1496, 0.3245, 0.0549], ["F", "4i", 0.1491, 0, 0.5693]], "relaxed_in": "r²SCAN", "starting_structure": "a measured one from the Crystallography Open Database"}, "ground_state": {"method": "r²SCAN", "program": "dft", "energy_above_hull_meV_per_atom": 0, "band_gap_eV": 4.84, "band_gap_with_spin_orbit_eV": 4.85, "magnetic_order": "none"}, "notes_on_the_results": {"notes": ["With 2% less and more volume (steps of 0.02 in ln V), and the shape and atoms relaxed, the pressure changes by +1.48 and −1.38 GPa, which is a bulk modulus of 71.7 GPa. Each 1% of volume changes a by 0.38%, b by 0.43% and c by 0.22%, and the angles too.", "The r²SCAN gap changes by +113 meV when squeezed and by −127 meV when stretched. Those make no single slope, as the top of the valence bands moves to another k-point when squeezed. The squeezed side alone gives a dE/d ln V of −5.67 eV and the stretched side −6.35, and neither counts as a result.", "The least direct gap changes by +104 meV when squeezed and by −113 meV when stretched, so its dE/d ln V is −5.42 eV and its dE/dP is 75.6 meV per GPa."]}, "run_times": {"this_property": ["r²SCAN relaxation in a fixed cell, 7 runs (34 atoms, 90 k-points): from 21 s (2 steps) to 43 s (5 steps) on 16 vCPUs (AMD EPYC), summing to 4.0 min.", "r²SCAN single point with band energies, 3 runs (34 atoms, 24 k-points, bands at 51 k-points): 13 to 15 s each on 16 vCPUs (AMD EPYC), summing to 43 s.", "Together these used 75 vCPU-minutes."]}}